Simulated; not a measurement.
{"formula": "NH4H2PO2", "space_group": "Cmme", "property": "relaxed structure and formation energy", "method": {"name": "r²SCAN+rVV10", "program": "dft", "known_error": "On molecular and organic crystals with hydrogen in our tests, none with a Hubbard U, it put 14 formation energies 0.1 eV per atom below their measured enthalpies, and made volumes 5% too small, on average. Its competing phases and elements may have used any of our builds. Put on one zero, their energies agreed within 0.13 meV per atom in nine of ten, but about one magnetic run in fifty ended in another state."}, "notes": ["The hull is built from a list of measured and predicted phases of these elements, in the same method. Most of those were relaxed by a learned potential and then loosely by DFT, which in a few left the potential's cell as it was.", "The formation energy leaves out zero-point energy, which matters with so much hydrogen, and in our tests those of compounds rich in N–H bonds lay 0.06 to 0.19 eV per atom below their measured enthalpies.", "The cohesive energy is relative to free atoms, and not to free molecules.", "A label such as H1 counts that element's sites, in the structure's order.", "Our list of phases has no other structure of this formula, so none was compared.", "In a crystal of molecules, the gap in r²SCAN+rVV10 was typically 35 to 45% narrower than by G₀W₀ in our tests."], "values": {"formation_energy_eV_per_atom": -0.863, "energy_above_hull_meV_per_atom": 21, "cohesive_energy_eV_per_atom": 3.67, "band_gap_eV": 5.58, "gap_is_direct": false, "least_direct_gap_eV": 5.64, "density_g_per_cm3": 1.71, "volume_Å3_per_atom": 8.08, "magnetic_order": "none", "dimensions_of_bonding": 0, "is_polar": false, "nearest_neighbours_Å": {"N–H": 1.04, "H–P": 1.41, "P–O": 1.51}, "neighbours": {"N": "4 H at 1.04 Å", "H1": "1 P at 1.41 Å", "H2": "1 N at 1.04 Å, facing 1 O at 1.78 Å (N–H···O 171°)", "P": "2 H at 1.41 Å and 2 O at 1.51 Å (O–P–O 120°)", "O": "1 P at 1.51 Å"}, "lowest_mixture_of_other_formulas": [{"formula": "(NH4)2HPO4", "space_group": "P2_1/c", "share_of_atoms": 0.8, "formation_energy_eV_per_atom": -1.097, "structure_is_from": "the Materials Project"}, {"formula": "PH3", "space_group": "Pnma", "share_of_atoms": 0.2, "formation_energy_eV_per_atom": -0.027, "structure_is_from": "our own calculations"}], "energy_above_that_mixture_meV_per_atom": 21}, "measured": ["Measured at an unlisted temperature: a = 7.482 Å, b = 11.536 Å and c = 3.942 Å (Zhurnal Strukturnoi Khimii 45, 491, 2004; COD 1538357). The relaxed volume is 5.0% smaller. In the measured cell, the relaxed fractional coordinates put every atom but H within 0.07 Å of its measured place, and every H within 0.19 Å. A measured place of H is often rough, above all where it was found with X-rays, which hardly see H and put it too near the atom that it is bonded to.", "Measured: density 1.634 g/cm³ (298 K).", "Measured: formation enthalpy -180 kcal/mol (298 K).", "Measured: volume 8.51 Å³/atom (diffraction).", "Measured: volume 8.55 Å³/atom (173 K, diffraction)."], "structure": {"cell": {"a": 7.32, "b": 11.461, "c": 3.851}, "sites": [["N", "4a", 0.25, 0, 0], ["H", "8n", 0.1514, 0.25, 0.1995], ["H", "16o", 0.1676, 0.0522, 0.8453], ["P", "4g", 0, 0.25, 0.4266], ["O", "8m", 0, 0.1361, 0.6242]], "relaxed_in": "r²SCAN+rVV10", "before_relaxation": {"source": "a measured one from the Crystallography Open Database", "space_group": "Cmme", "cell": {"a": 7.482, "b": 11.536, "c": 3.942}, "sites": [["N", "4a", 0.25, 0, 0], ["H", "8n", 0.138, 0.25, 0.236], ["H", "16o", 0.182, 0.0428, 0.873], ["P", "4g", 0, 0.25, 0.4443], ["O", "8m", 0, 0.1372, 0.6381]]}}, "notes_on_the_results": {"notes": ["DFT reaches this structure both by itself and after a learned potential has taken the relaxation's first steps. No distortion of lower symmetry was looked for, except any that an order of spins or orbitals brings, so the crystal may be unstable against one.", "Its volume ends 5% smaller than in the measured structure from which it began. The calculation leaves out thermal and zero-point expansion.", "The strongest bonds, judged by their lengths, form separate NH₄ and H₂PO₂ groups, and the shortest contact between those is H–O at 1.78 Å. Between atoms other than H it is N–O at 2.81 Å.", "The formation energy is relative to N₂ molecules, H₂ molecules, black P (measured enthalpies usually start from red P or else from white P, which lies higher) and O₂ molecules.", "No moments survive from a start with parallel spins.", "The band gap is indirect, from a point near k = (0, 0, 0.17) to Γ. At their nearest, the two edges' k-points lie 0.28 Å⁻¹ apart. The least direct gap lies at a point near k = (0, 0, 0.11). Here k is in the reciprocal axes of the conventional cell."]}, "run_times": {"relaxation_and_ground_state": ["r²SCAN+rVV10 single point, 2 runs (20 atoms, 54 k-points, spin-polarised): 10 s each on 4 vCPUs (AMD EPYC).", "r²SCAN+rVV10 relaxation, 4 runs (20 atoms): from 6 s (250 k-points, 2 steps) to 10 s (54 k-points, 9 steps) on 16 vCPUs (AMD EPYC), summing to 31 s.", "r²SCAN+rVV10 single point with band energies (20 atoms, 60 k-points, bands at 82 k-points): 7 s on 16 vCPUs (AMD EPYC).", "r²SCAN+rVV10 single point with band energies, 2 runs (20 atoms, 60 k-points): 6 s (bands at 8 k-points) and 9 s (bands at 25 k-points) on 4 vCPUs (AMD EPYC).", "Together these used 12 vCPU-minutes."]}}